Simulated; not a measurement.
{"formula": "MgIn2HfO6", "space_group": "R3", "property": "Bader charges", "method": {"name": "r²SCAN, with Bader's analysis of the density", "program": "our DFT code", "known_error": "In our tests on over 100 crystals, our DFT code's and VASP's mean charges of an element differed by 0.01 e in the median, and by about 0.3 e at most, in perchlorates, where our DFT code's match a calculation with all the electrons."}, "notes": ["A Bader charge is not an oxidation state: in a salt it's usually smaller, and in an alloy it also counts how the atoms share the space.", "Our own script averages the atoms' charges, and gives any maximum of the density on a bond between two like atoms of a non-metal or metalloid to those atoms.", "The values leave out spin–orbit coupling.", "The remaining notes are on the crystal's structure and ground state.", "The gap in r²SCAN is typically 20 to 30% too narrow, by our tests."], "structure": {"cell": {"a": 5.39, "c": 14.407}, "sites": [["Mg", "3a", 0, 0, 0], ["In", "3a", 0, 0, 0.2149], ["In", "3a", 0, 0, 0.7115], ["Hf", "3a", 0, 0, 0.5001], ["O", "9b", 0.0167, 0.7124, 0.6015], ["O", "9b", 0.0225, 0.3748, 0.7693]], "relaxed_in": "r²SCAN", "starting_structure": "a calculated one from the Alexandria database"}, "values": {"mean_charges_e": {"Mg": 1.76, "In": 1.95, "Hf": 2.69, "O": -1.39}, "mean_basin_volumes_Å3": {"Mg": 4.8, "In": 12.0, "Hf": 10.0, "O": 13.7}}, "ground_state": {"method": "r²SCAN", "program": "our DFT code", "energy_above_hull_meV_per_atom": 59, "magnetic_order": "none"}, "run_times": {"this_property": ["Our DFT code, r²SCAN single point with Bader charges (10 atoms, 7×7×7 k-mesh): 20 s on 4 vCPUs (AMD EPYC)."]}}